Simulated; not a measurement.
{"material": "amorphous SiO₂/largely crystalline HfO₂ with an oxide layer of 50% Ga and 50% Nb", "family": "dipole layers between amorphous silica and largely crystalline hafnia", "design": {"dopant": "Ga", "codopant": "Nb", "share": 50}, "added_cations_1e14_per_cm2": {"Ga": 3.63, "Nb": 3.63}, "method": "Learned potentials made this structure. NEP89 quenched the two films, and PET-MAD relaxed them, and then, with every mass set to 25 u, melted the middle of the stack at 5000 K, held it at 3200 K for 4.5 ps, cooled it to 1400 K in 9 ps and then to 100 K, and relaxed it. r²SCAN at 500 eV (PAW, Γ point, dipole correction) then relaxed it for up to 12 steps, towards 0.12 eV/Å. Atoms tagged 0 stayed where the potentials put them, and those tagged 2 moved as one body. The undoped stacks' and crystalline oxides' values were calculated beforehand in the DFT code, with the same PAW files. A threshold shift is the vacuum step of a blank, which is the same stack with a layer of HfO₂, less this stack's.", "check_against_measurements": "This method missed its check: for six elements, differences between mean shifts were 0.32 V off, where 0.25 was allowed and predicting no change gives 0.44. That supports a large change's direction, and not its size. The other quantities are unchecked. No measured shift was compared for Ga. No measured shift was compared for Nb.", "limits": "There is no silicon channel, gate metal or fixed charge, and the layer was put at the interface by hand. The potentials have no explicit long-range electrostatics. PET-MAD's energies favour large dipoles more than r²SCAN's do, so it probably exaggerates differences between layers. The slab's free faces can set its gap. The melt's height is fixed by an assumed volume for each oxide, which the added thickness mostly repeats.", "note": "This is one small glass. Its step scatters from glass to glass by 0.6 to 1.2 V, depending on the layer, so only the mean of many is a prediction. A state's shares are as the DFT code divides it among the atoms, and another division would give other shares.", "zero_of_the_shifts": "The blank only adds HfO₂ to HfO₂, which should shift nothing, yet its vacuum step lies 0.26 ± 0.05 V from that of the stack with no layer, for an unknown cause. So the zero of these shifts is unsure by about that much, and those from the blank were mostly more negative than the measured ones. This layer's mean shift is negative from the blank and positive from the stack with no layer, so the calculation doesn't show which way it moves a threshold.", "threshold_shift_of_all_cells_V": {"mean": -0.053, "standard_error": 0.07, "cells": 127, "mean_from_the_stack_with_no_layer": 0.209}, "r2SCAN": {"vacuum_step_hafnia_less_silica_eV": -1.182, "slab_gap_eV": 3.22, "highest_filled_state_shares": {"Si": 0.0, "O": 0.95, "Hf": 0.04, "Ga": 0.0, "Nb": 0.01}, "lowest_empty_state_shares": {"Si": 0.02, "O": 0.32, "Hf": 0.02, "Ga": 0.02, "Nb": 0.62}, "threshold_shift_V": -0.91, "largest_force_left_eV_per_angstrom": 0.108, "dopants": {"Ga": {"effective_coordination_number": 3.92, "oxygen_bond_angstrom": 1.861, "share_of_its_oxygens_on_Si": 0.29, "share_of_its_oxygens_on_Hf": 0.5}, "Nb": {"effective_coordination_number": 4.48, "oxygen_bond_angstrom": 1.911, "share_of_its_oxygens_on_Si": 0.32, "share_of_its_oxygens_on_Hf": 0.53}}, "Si_O_Si_bridges": 41, "oxygens_on_one_Si": 14, "O_O_bonds": 0}, "structure_from_the_learned_potentials": {"cell_angstrom": [10.5, 10.5, 29.0], "elements": "Si O Si Si Si O O O O Si O O Si O O O O O Si O O Si O O Si Si O Si O Si O O O O Si O O Si O Si O O O Si Si O Si Si Si O Si O O O Si O O O O O O O O Si O O O O O Si O O O Hf Hf Hf Hf Hf Hf O Hf O Hf O O O O O Hf Hf O O O O Hf O O O Hf O O O O O Hf O O O O Hf Hf Hf Hf O O O O O O O O Hf O Hf O O O Hf O O O O Hf O O O O Hf O Hf O O Hf O Ga O O O Nb Ga O O Nb Ga O O O Ga O O Nb O O O O O Nb O", "tags": "111101100011101111100011001001100010010001111001001111000110010000110111121221211111212122211222211112121211212212112211112112211122112222221222111111111111111111111111", "positions_angstrom": [[4.849, 8.639, 10.496], [6.075, 1.915, 10.28], [6.144, 7.296, 13.015], [2.402, 7.447, 9.458], [8.864, 7.868, 6.296], [10.269, 2.114, 11.752], [1.664, 6.517, 10.557], [5.533, 2.681, 6.633], [7.373, 4.471, 5.993], [2.384, 2.802, 8.849], [9.419, 9.659, 12.726], [9.232, 3.978, 10.166], [4.796, 4.781, 11.863], [10.433, 10.126, 8.524], [10.34, 8.521, 15.664], [9.04, 1.429, 9.701], [8.405, 8.549, 10.335], [3.456, 1.831, 9.649], [7.575, 7.617, 9.281], [9.747, 3.645, 5.345], [7.304, 3.575, 8.438], [9.928, 2.061, 5.725], [6.064, 5.622, 12.639], [3.711, 1.501, 14.053], [4.35, 5.27, 8.753], [6.373, 3.944, 7.144], [10.102, 7.33, 11.84], [0.784, 9.171, 7.512], [3.167, 4.187, 8.634], [0.84, 6.334, 11.972], [0.316, 4.83, 12.189], [6.188, 0.344, 5.615], [8.029, 0.079, 7.46], [1.421, 7.861, 8.198], [10.04, 2.592, 10.248], [2.064, 2.247, 7.386], [4.922, 0.519, 7.967], [5.194, 0.971, 14.291], [10.311, 8.581, 6.375], [8.949, 4.845, 6.126], [3.718, 6.763, 8.833], [1.56, 5.196, 17.875], [7.388, 7.129, 16.559], [8.437, 4.648, 8.962], [4.874, 1.026, 9.551], [1.906, 10.106, 6.829], [2.13, 1.106, 6.252], [6.282, 2.201, 11.883], [5.07, 1.144, 6.467], [5.334, 5.141, 7.485], [8.908, 8.381, 11.893], [5.057, 10.221, 10.466], [5.102, 3.262, 12.234], [7.78, 6.013, 9.538], [7.746, 10.481, 5.854], [3.649, 1.097, 5.669], [9.071, 6.394, 5.621], [4.946, 5.062, 10.282], [7.581, 3.052, 12.465], [9.815, 1.931, 7.354], [0.899, 1.515, 5.254], [3.224, 8.624, 10.219], [9.45, 4.824, 7.683], [9.256, 0.728, 8.293], [8.181, 7.773, 7.781], [7.981, 8.925, 5.415], [3.463, 5.04, 12.697], [6.004, 0.935, 12.851], [8.751, 1.072, 5.137], [2.069, 3.664, 17.436], [5.995, 7.987, 9.491], [0.994, 2.842, 9.619], [8.05, 10.094, 15.356], [7.052, 9.118, 23.434], [9.795, 10.216, 14.598], [8.802, 6.534, 22.335], [5.299, 1.282, 22.332], [3.55, 0.242, 19.71], [5.3, 6.531, 22.336], [3.275, 0.177, 17.77], [7.211, 0.076, 19.579], [9.156, 3.787, 19.457], [0.069, 2.227, 19.377], [6.058, 2.008, 15.251], [1.798, 10.412, 23.803], [3.327, 3.289, 18.391], [0.055, 5.125, 21.856], [1.858, 6.262, 20.279], [0.051, 9.12, 23.435], [1.8, 6.532, 22.339], [0.047, 10.374, 21.85], [2.224, 9.0, 19.647], [0.218, 0.094, 18.266], [3.548, 10.369, 21.848], [0.051, 3.868, 23.436], [7.052, 2.395, 22.044], [1.798, 2.718, 23.86], [7.032, 1.483, 18.05], [5.703, 6.038, 16.736], [9.463, 5.881, 17.453], [1.283, 3.738, 20.001], [8.802, 7.969, 23.862], [4.764, 9.015, 19.517], [5.3, 10.41, 23.805], [7.144, 4.734, 19.733], [0.052, 7.65, 22.044], [8.893, 1.137, 20.17], [5.384, 1.006, 20.205], [8.798, 10.411, 23.809], [3.304, 4.734, 19.774], [8.802, 1.282, 22.334], [3.551, 9.118, 23.433], [6.544, 8.972, 15.96], [1.8, 7.972, 23.863], [4.022, 6.191, 18.482], [2.158, 8.344, 17.083], [7.052, 10.368, 21.849], [3.55, 7.644, 22.047], [10.472, 7.673, 18.675], [5.255, 4.435, 20.209], [8.763, 6.246, 20.184], [8.259, 7.556, 18.484], [0.05, 2.402, 22.042], [0.22, 9.435, 19.855], [6.626, 6.444, 18.853], [7.051, 7.645, 22.045], [8.797, 5.16, 23.806], [0.608, 7.105, 16.732], [1.678, 1.075, 20.236], [8.699, 3.168, 16.489], [5.3, 2.718, 23.859], [3.547, 5.117, 21.853], [0.114, 5.389, 19.568], [6.338, 4.222, 17.815], [7.048, 5.119, 21.851], [3.55, 2.395, 22.045], [5.298, 5.16, 23.809], [3.549, 3.867, 23.436], [8.802, 2.719, 23.862], [1.798, 1.284, 22.331], [7.155, 9.287, 17.972], [5.301, 7.969, 23.859], [7.051, 3.866, 23.434], [1.8, 5.161, 23.815], [1.649, 10.23, 17.078], [4.893, 8.007, 16.966], [8.668, 9.026, 19.919], [1.687, 6.711, 13.337], [6.932, 2.765, 16.745], [2.23, 1.944, 14.926], [0.798, 2.66, 17.563], [7.656, 7.708, 12.68], [10.128, 3.244, 13.228], [9.458, 4.753, 15.971], [5.107, 7.972, 11.966], [1.241, 0.468, 15.441], [5.201, 10.065, 15.026], [7.1, 4.336, 13.746], [1.434, 3.271, 13.836], [5.894, 7.446, 14.569], [2.414, 5.21, 14.34], [6.387, 4.612, 15.386], [9.739, 1.787, 14.291], [0.658, 5.47, 15.431], [3.647, 5.873, 15.443], [2.617, 3.52, 15.904], [3.656, 8.038, 18.397], [8.903, 4.596, 14.17]]}, "structure_after_r2SCAN": {"cell_angstrom": [10.5, 10.5, 29.0], "elements": "Si O Si Si Si O O O O Si O O Si O O O O O Si O O Si O O Si Si O Si O Si O O O O Si O O Si O Si O O O Si Si O Si Si Si O Si O O O Si O O O O O O O O Si O O O O O Si O O O Hf Hf Hf Hf Hf Hf O Hf O Hf O O O O O Hf Hf O O O O Hf O O O Hf O O O O O Hf O O O O Hf Hf Hf Hf O O O O O O O O Hf O Hf O O O Hf O O O O Hf O O O O Hf O Hf O O Hf O Ga O O O Nb Ga O O Nb Ga O O O Ga O O Nb O O O O O Nb O", "tags": "111101100011101111100011001001100010010001111001001111000110010000110111121221211111212122211222211112121211212212112211112112211122112222221222111111111111111111111111", "positions_angstrom": [[4.831, 8.667, 10.434], [6.054, 1.958, 10.229], [6.096, 7.344, 12.952], [2.404, 7.461, 9.44], [8.864, 7.868, 6.296], [10.268, 2.124, 11.738], [1.653, 6.545, 10.526], [5.533, 2.681, 6.633], [7.373, 4.471, 5.993], [2.384, 2.802, 8.849], [9.436, 9.676, 12.64], [9.228, 3.987, 10.159], [4.77, 4.818, 11.832], [10.433, 10.126, 8.524], [10.286, 8.629, 15.593], [9.028, 1.437, 9.693], [8.355, 8.595, 10.29], [3.438, 1.824, 9.649], [7.547, 7.626, 9.26], [9.747, 3.645, 5.345], [7.304, 3.575, 8.438], [9.928, 2.061, 5.725], [6.02, 5.675, 12.599], [3.683, 1.621, 13.936], [4.35, 5.27, 8.753], [6.373, 3.944, 7.144], [10.02, 7.306, 11.742], [0.784, 9.171, 7.512], [3.167, 4.187, 8.634], [0.796, 6.368, 11.913], [0.317, 4.855, 12.142], [6.188, 0.344, 5.615], [8.029, 0.079, 7.46], [1.421, 7.861, 8.198], [10.035, 2.598, 10.237], [2.064, 2.247, 7.386], [4.922, 0.519, 7.967], [5.158, 1.075, 14.203], [10.311, 8.581, 6.375], [8.949, 4.845, 6.126], [3.718, 6.763, 8.833], [1.534, 5.293, 17.754], [7.35, 7.236, 16.431], [8.43, 4.658, 8.96], [4.863, 1.04, 9.54], [1.906, 10.106, 6.829], [2.13, 1.106, 6.252], [6.283, 2.245, 11.826], [5.07, 1.144, 6.467], [5.334, 5.141, 7.485], [8.871, 8.403, 11.836], [5.067, 10.244, 10.455], [5.121, 3.314, 12.219], [7.76, 6.022, 9.53], [7.746, 10.481, 5.854], [3.649, 1.097, 5.669], [9.071, 6.394, 5.621], [4.974, 5.067, 10.255], [7.585, 3.097, 12.388], [9.815, 1.931, 7.354], [0.899, 1.515, 5.254], [3.212, 8.676, 10.143], [9.45, 4.824, 7.683], [9.256, 0.728, 8.293], [8.181, 7.773, 7.781], [7.981, 8.925, 5.415], [3.403, 5.063, 12.603], [5.988, 0.975, 12.778], [8.751, 1.072, 5.137], [2.027, 3.755, 17.326], [5.969, 8.009, 9.426], [0.989, 2.851, 9.61], [8.0, 10.173, 15.195], [6.998, 9.229, 23.295], [9.762, 10.295, 14.496], [8.748, 6.645, 22.196], [5.246, 1.393, 22.194], [3.486, 0.394, 19.562], [5.246, 6.642, 22.198], [3.218, 0.332, 17.627], [7.152, 0.19, 19.436], [9.108, 3.916, 19.326], [0.005, 2.346, 19.243], [6.047, 2.144, 15.101], [1.745, 10.524, 23.665], [3.273, 3.376, 18.3], [0.001, 5.236, 21.717], [1.817, 6.388, 20.138], [-0.002, 9.232, 23.296], [1.746, 6.643, 22.201], [-0.006, 10.486, 21.712], [2.185, 9.146, 19.497], [0.161, 0.188, 18.124], [3.495, 10.481, 21.71], [-0.003, 3.98, 23.298], [6.998, 2.506, 21.906], [1.745, 2.83, 23.722], [6.985, 1.6, 17.913], [5.652, 6.157, 16.632], [9.422, 6.01, 17.34], [1.217, 3.853, 19.866], [8.748, 8.081, 23.723], [4.724, 9.158, 19.378], [5.246, 10.522, 23.667], [7.099, 4.874, 19.604], [-0.002, 7.762, 21.906], [8.838, 1.25, 20.031], [5.332, 1.132, 20.066], [8.745, 10.522, 23.671], [3.256, 4.861, 19.637], [8.748, 1.394, 22.196], [3.497, 9.229, 23.294], [6.497, 9.081, 15.847], [1.747, 8.083, 23.724], [3.987, 6.301, 18.348], [2.136, 8.456, 16.957], [6.999, 10.479, 21.71], [3.496, 7.756, 21.909], [10.443, 7.788, 18.552], [5.206, 4.614, 20.082], [8.715, 6.376, 20.054], [8.231, 7.683, 18.34], [-0.004, 2.514, 21.903], [0.169, 9.553, 19.725], [6.594, 6.581, 18.72], [6.998, 7.756, 21.907], [8.744, 5.272, 23.668], [0.591, 7.213, 16.623], [1.61, 1.193, 20.098], [8.637, 3.323, 16.398], [5.247, 2.83, 23.72], [3.493, 5.229, 21.714], [0.061, 5.505, 19.448], [6.267, 4.345, 17.711], [6.994, 5.23, 21.712], [3.496, 2.507, 21.907], [5.245, 5.271, 23.67], [3.496, 3.978, 23.298], [8.748, 2.83, 23.724], [1.744, 1.395, 22.192], [7.108, 9.412, 17.829], [5.247, 8.081, 23.721], [6.997, 3.978, 23.296], [1.747, 5.273, 23.677], [1.601, 10.325, 16.955], [4.849, 8.123, 16.862], [8.625, 9.151, 19.774], [1.646, 6.787, 13.253], [6.875, 2.904, 16.632], [2.206, 2.019, 14.837], [0.756, 2.753, 17.431], [7.606, 7.769, 12.63], [10.058, 3.296, 13.172], [9.384, 4.902, 15.858], [5.052, 7.976, 11.889], [1.216, 0.528, 15.301], [5.13, 10.194, 14.981], [7.051, 4.372, 13.67], [1.361, 3.321, 13.793], [5.808, 7.537, 14.493], [2.342, 5.266, 14.246], [6.336, 4.716, 15.295], [9.667, 1.867, 14.263], [0.588, 5.571, 15.322], [3.563, 5.967, 15.333], [2.61, 3.604, 15.807], [3.616, 8.156, 18.288], [8.844, 4.69, 14.064]]}, "run_times": ["melt and quench of 2 cells with the learned potential PET-MAD, 64 runs (168 atoms): 3,096 to 5,842 s each on 4 vCPUs (AMD EPYC, Intel Xeon).", "r²SCAN relaxation, 127 runs (168 atoms): 116 to 860 s each on 16 vCPUs (AMD EPYC, Intel Xeon).", "HSE06 single point, 4 runs (168 atoms): 423 to 811 s each on 16 vCPUs (AMD EPYC, Intel Xeon)."]}